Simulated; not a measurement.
{"formula": "Hf3TiO8", "space_group": "P-1", "property": "electronic permittivity and Born charges", "method": {"name": "HSE06 perturbation theory, with the ions held, on the structure from r²SCAN", "program": "dft", "known_error": "In our tests of HSE06 on 19 crystals without moments, the electronic permittivity was typically 2% from the measured one, and at worst 35% too low."}, "notes": ["Those differ slightly, which adds to the error of any difference between the runs, and can by itself fail a check.", "The indices and the reflectance, at normal incidence, hold well below the gap and above the vibrations, and the polarisability is by Clausius and Mossotti's relation. A single permittivity is a mean over directions, and the single index and the reflectance follow from the mean electronic permittivity. The principal indices are listed lowest first, and the birefringence is their spread.", "Tensors have x along a and y in the plane of a and b, and a Born tensor is that of the atom at its site's listed position, with a row for each direction of the field. An element's sites are numbered in the structure's order.", "The structure's stability wasn't tested in HSE06.", "The values leave out spin–orbit coupling.", "The remaining notes are on the crystal's structure and ground state.", "In a wide-gap oxide of Ti, V, Nb, Ta, Mo or W, the gap in r²SCAN is typically 0 to 15% below the measured edge of absorption, by our tests."], "caution": "Some of these results are doubtful; see the notes after them.", "values": {"electronic_permittivity": 4.66, "refractive_index": 2.16, "principal_refractive_indices": [2.104, 2.179, 2.194], "birefringence": 0.09, "reflectance_below_the_gap": 0.135, "electronic_polarisability_Å3_per_formula_unit": 17.5, "electronic_permittivity_tensor": [[4.69, 0.13, -0.02], [0.13, 4.49, -0.02], [-0.02, -0.02, 4.8]], "born_charges_e": [{"site": "Hf1", "mean": 5.19, "tensor": [[5.07, -0.01, -0.35], [-0.2, 4.99, 0.35], [-0.11, 0.01, 5.5]]}, {"site": "Hf2", "mean": 5.27, "tensor": [[5.41, 0.13, -0.34], [0.31, 4.79, 0.25], [-0.21, 0.23, 5.61]]}, {"site": "Hf3", "mean": 5.04, "tensor": [[5.28, 0.42, 0.47], [0.37, 4.81, -0.41], [0.23, -0.29, 5.03]]}, {"site": "Ti", "mean": 5.22, "tensor": [[5.36, 0.26, 0.13], [0.27, 4.79, -0.35], [0.01, -0.12, 5.5]]}, {"site": "O1", "mean": -2.52, "tensor": [[-2.44, 0.07, 0.32], [-0.03, -2.47, 0.32], [0.31, 0.34, -2.67]]}, {"site": "O2", "mean": -2.55, "tensor": [[-2.39, -0.04, 0.16], [-0.07, -2.58, 0.33], [0.28, 0.27, -2.69]]}, {"site": "O3", "mean": -2.56, "tensor": [[-2.3, 0.07, -0.21], [0.1, -2.63, -0.55], [-0.24, -0.44, -2.76]]}, {"site": "O4", "mean": -2.61, "tensor": [[-2.39, -0.1, -0.33], [-0.14, -2.59, -0.54], [-0.3, -0.53, -2.85]]}, {"site": "O5", "mean": -2.68, "tensor": [[-2.72, -0.06, -1.12], [0.14, -2.37, 1.02], [-1.4, 0.98, -2.94]]}, {"site": "O6", "mean": -2.62, "tensor": [[-2.93, -0.17, -1.01], [-0.16, -2.27, 0.71], [-1.28, 0.66, -2.67]]}, {"site": "O7", "mean": -2.54, "tensor": [[-2.75, -0.21, 0.96], [-0.27, -2.51, -0.74], [1.02, -0.69, -2.36]]}, {"site": "O8", "mean": -2.62, "tensor": [[-3.2, -0.35, 1.34], [-0.32, -1.97, -0.4], [1.7, -0.41, -2.71]]}]}, "structure": {"cell": {"a": 5.044, "b": 5.26, "c": 10.203, "alpha": 90.66, "beta": 90.83, "gamma": 99.17}, "sites": [["Hf", "2i", 0.2154, 0.2859, 0.4804], ["Hf", "2i", 0.2183, 0.2916, 0.9786], ["Hf", "2i", 0.2201, 0.794, 0.7704], ["Ti", "2i", 0.2484, 0.7938, 0.2731], ["O", "2i", 0.0391, 0.0346, 0.6243], ["O", "2i", 0.0505, 0.0217, 0.1219], ["O", "2i", 0.0613, 0.533, 0.6248], ["O", "2i", 0.0633, 0.5293, 0.1342], ["O", "2i", 0.4273, 0.6471, 0.407], ["O", "2i", 0.426, 0.6567, 0.9168], ["O", "2i", 0.4337, 0.137, 0.3383], ["O", "2i", 0.4449, 0.16, 0.8323]], "relaxed_in": "r²SCAN", "starting_structure": "an ordered model of a disordered alloy, made by putting other elements into a structure from the Materials Project or the Crystallography Open Database and relaxing it with the learned potential PET-OMat"}, "ground_state": {"method": "r²SCAN", "program": "dft", "energy_above_hull_meV_per_atom": 27, "magnetic_order": "none"}, "notes_on_the_results": {"notes": ["The field's k-mesh was a little too coarse. So HSE06's response is corrected by two thirds of the change that r²SCAN shows from that mesh to a converged one, since HSE06's electronic permittivity changed by about that share in our tests. Uncorrected, the mean electronic permittivity is 4.63."]}, "run_times": {"this_property": ["HSE06 single point (24 atoms, 12 k-points): 18 s on 16 vCPUs (AMD EPYC).", "HSE06 DFPT permittivity and Born charges with their ground state (24 atoms, 12 k-points): 9.5 min on 16 vCPUs (AMD EPYC).", "r²SCAN DFPT permittivity and Born charges with their ground state (24 atoms, 12 k-points): 76 s on 16 vCPUs (AMD EPYC).", "r²SCAN DFPT permittivity and Born charges with their ground state (24 atoms, 40 k-points, further k-points of its own for the field's response): 98 s on 4 vCPUs (Intel Xeon 6975P-C).", "Together these used 3.1 vCPU-hours."]}}